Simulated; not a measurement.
{"formula": "Ba8Bi4Zr3O24", "space_group": "I4/mmm", "property": "electric field gradients and quadrupole couplings", "method": {"name": "r²SCAN", "program": "dft", "known_error": "In our tests on 74 crystals, 83 quadrupole couplings of various elements lay typically 10% from the measured ones, and within 25% four times in five, though small ones can be far off."}, "notes": ["The gradients are for atoms at rest. Vzz is the tensor's principal value of largest size. A coupling is the size of eQVzz/h, for the isotope's tabulated quadrupole moment Q (Stone, IAEA, INDC(NDS)-0833, 2021, and for Bi arXiv:2503.19488). A site's number counts its element's sites in the structure's order. The gradients are calculated with harder PAW data than usual, which can change the gradients at elements other than Bi by about a tenth.", "Spin–orbit coupling is left out, which can move the gradients at and beside Bi. In our tests it moved some heavy elements' by next to nothing, and Bi's in Bi₂Se₃ by over half.", "The remaining notes are on the crystal's structure and ground state.", "The gap in r²SCAN is typically 20 to 30% too narrow, by our tests."], "structure": {"cell": {"a": 8.45, "c": 16.993}, "sites": [["Ba", "16m", 0.2346, 0.2346, 0.3813], ["Bi", "4c", 0, 0.5, 0], ["Bi", "4e", 0, 0, 0.244], ["Zr", "2a", 0, 0, 0], ["Zr", "4d", 0, 0.5, 0.25], ["O", "4e", 0, 0, 0.123], ["O", "4e", 0, 0, 0.3628], ["O", "8g", 0, 0.5, 0.1272], ["O", "8i", 0.2457, 0, 0], ["O", "8j", 0.2363, 0.5, 0], ["O", "16n", 0, 0.2524, 0.2459]], "relaxed_in": "r²SCAN", "starting_structure": "a guess, made by putting other elements into another crystal's structure, and relaxing or resizing it with learned potentials"}, "values": {"sites": {"Ba": {"Vzz_1e21_V_per_m2": -2.87, "asymmetry": 0.14, "isotope": "137Ba", "quadrupole_coupling_size_MHz": 16.4, "highest_NQR_line_MHz": 8.22}, "Bi1": {"Vzz_1e21_V_per_m2": -58.4, "asymmetry": 0.07, "Vzz_axis": "at right angles to c (towards a neighbouring O)", "isotope": "209Bi", "quadrupole_coupling_size_MHz": 596, "highest_NQR_line_MHz": 99.3}, "Bi2": {"Vzz_1e21_V_per_m2": -30.7, "asymmetry": 0.0, "Vzz_axis": "along c (towards a neighbouring O)", "isotope": "209Bi", "quadrupole_coupling_size_MHz": 313, "highest_NQR_line_MHz": 52.2}, "Zr1": {"Vzz_1e21_V_per_m2": 4.62, "asymmetry": 0.0, "isotope": "91Zr", "quadrupole_coupling_size_MHz": 19.7, "highest_NQR_line_MHz": 5.9}, "Zr2": {"Vzz_1e21_V_per_m2": -1.82, "asymmetry": 0.0, "isotope": "91Zr", "quadrupole_coupling_size_MHz": 7.74, "highest_NQR_line_MHz": 2.32}, "O1": {"Vzz_1e21_V_per_m2": 10.0, "asymmetry": 0.0, "isotope": "17O", "quadrupole_coupling_size_MHz": 6.21, "highest_NQR_line_MHz": 1.86}, "O2": {"Vzz_1e21_V_per_m2": 12.8, "asymmetry": 0.0, "isotope": "17O", "quadrupole_coupling_size_MHz": 7.95, "highest_NQR_line_MHz": 2.39}, "O3": {"Vzz_1e21_V_per_m2": 5.44, "asymmetry": 0.22, "isotope": "17O", "quadrupole_coupling_size_MHz": 3.37, "highest_NQR_line_MHz": 1.0}, "O4": {"Vzz_1e21_V_per_m2": 5.43, "asymmetry": 0.07, "isotope": "17O", "quadrupole_coupling_size_MHz": 3.36, "highest_NQR_line_MHz": 1.01}, "O5": {"Vzz_1e21_V_per_m2": 13.8, "asymmetry": 0.02, "isotope": "17O", "quadrupole_coupling_size_MHz": 8.56, "highest_NQR_line_MHz": 2.57}, "O6": {"Vzz_1e21_V_per_m2": 7.18, "asymmetry": 0.02, "isotope": "17O", "quadrupole_coupling_size_MHz": 4.45, "highest_NQR_line_MHz": 1.33}}}, "ground_state": {"method": "r²SCAN", "program": "dft", "energy_above_hull_meV_per_atom": 0, "magnetic_order": "none"}, "notes_on_the_results": {"notes": ["By Löwdin's projections, Bi1's p orbital along the axis of Vzz holds 0.58 electrons, and the two across it 0.57 each on average; Bi2's p orbital along the axis of Vzz holds 0.57 electrons, and the two across it 0.57 each on average. These counts move charge from anions to cations, so they compare only between sites with like neighbours, and to about 0.03 electron. In our tests an imbalance of under 0.2 electron followed the gradient poorly."]}, "run_times": {"this_property": ["r²SCAN single point with electric field gradients (39 atoms, 75 k-points, 800 eV cutoff): 27 s on 16 vCPUs (AMD EPYC).", "r²SCAN single point (39 atoms, 75 k-points): 17 s on 16 vCPUs (AMD EPYC).", "Together these used 12 vCPU-minutes."]}}